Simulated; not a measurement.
{"formula": "K2Ag4S3", "space_group": "C2/m", "property": "point defect", "of": {"defect": "interstitial Ag"}, "method": {"name": "HSE06 supercell at one k-point, with the atoms held where r²SCAN left them after a search in PBEsol, and corrected for its size", "program": "VASP 6.6.1, with our DFT code for the band gap and the permittivities, and pydefect 0.10.1 for the correction"}, "notes": ["Where Ag has a partly filled d or f shell, its levels are less sure, since its structures and spins come from semilocal functionals, and a hybrid too can misplace such a shell.", "Only its likeliest places were calculated, so a lower one may have been missed. Only the nearest neighbours are listed, so longer bonds may be left out.", "A shallow level's depth isn't the hybrid's own, since the model takes its mass and permittivity from the study in r²SCAN.", "The remaining notes are on the crystal's structure and ground state.", "r²SCAN puts Cu's and Ag's filled d levels too high, so such a compound's gap is typically 0.6 to 1.1 eV too narrow, and can close."], "caution": "Some of these results are doubtful; see the notes after them.", "values": {"host_band_gap_eV": 0.88, "stable_charges": [1, 0], "transition_levels": [{"charges": "+1/0", "above_valence_band_eV": 0.86, "below_conduction_band_eV": 0.02, "kind": "shallow donor"}]}, "structure": {"cell": {"a": 17.573, "b": 4.265, "c": 11.586, "beta": 108.25}, "sites": [["K", "4i", 0.1679, 0, 0.3404], ["K", "4i", 0.3134, 0, 0.1587], ["Ag", "4i", 0.092, 0, 0.0111], ["Ag", "4i", 0.0888, 0, 0.5848], ["Ag", "4i", 0.4777, 0, 0.8677], ["Ag", "4i", 0.4868, 0, 0.6223], ["S", "4i", 0.0332, 0, 0.7753], ["S", "4i", 0.3378, 0, 0.886], ["S", "4i", 0.354, 0, 0.4595]], "relaxed_in": "r²SCAN", "starting_structure": "a measured one from the Crystallography Open Database"}, "ground_state": {"method": "r²SCAN", "program": "our DFT code", "energy_above_hull_meV_per_atom": 0, "magnetic_order": "none"}, "notes_on_the_results": {"notes": ["Charges from +3 to −1 were calculated, in a supercell of 54 atoms whose images lie 10.9 Å apart. There, at one mean-value k-point, away from Γ, VASP relaxed ten defect structures with PBEsol, and then, with r²SCAN, the best at each charge that the defect held. A relaxation stops, often at its first step in the second functional, once it is predicted to gain under 4 meV more in the first or 8 meV in the second, and that gain is counted. One that runs out of steps may have up to 50 meV left. The size correction (after Kumagai and Oba) uses a static permittivity of 8 to 22 by axis, from our DFT code's perturbation theory with r²SCAN. That functional gives this crystal a direct gap of only 0.38 eV, so the permittivity is a rough one, from a coarse k-mesh that avoids the points of high symmetry.", "VASP then ran HSE06 on three of the defect's structures and on the perfect cell, with the atoms held. Those are the states that were stable in r²SCAN or might become so, with any other spin that lay lowest in PBEsol but that neither of the two could hold, and the hybrid hasn't tested any other charge. The valence-band top is the perfect cell's highest level, moved by r²SCAN's step from its k-point to the true top, and the gap of 0.9 eV is HSE06's by our DFT code.", "As the Fermi level rises through the gap, the defect's charge goes from +1 to 0. (+1/0) is shallow: no deeper state of its electron was found, and a hydrogen-like model with a calculated band mass of 0.32 free-electron masses binds it by roughly 0.022 eV. No negative state was found to be stable in the gap (though the crossing (+1/−1) lies only 0.13 eV inside the conduction band).", "Counting from the valence-band top, the study from r²SCAN's energies, in the same gap, has (+1/0) shallow, about 0.022 eV from the conduction-band bottom by a hydrogen-like model.", "At a charge of +1, it has 3 S at 2.53 to 2.73 Å, 1 Ag at 2.78 Å and 2 K at 3.05 Å.", "In HSE06 some of the charge is in a band at a charge of 0, so that state is left out.", "These further numbers aren't settled. A state at a charge of 0 isn't counted, since some of the charge is in a band. If it is counted, then by HSE06's own states, at +1, 0 and −1, (+1/0) lies 0.14 eV inside the conduction band. The energy of so spread an electron depends on the cell. At its one k-point, the perfect crystal's lowest empty level lies 0.42 eV above the conduction-band bottom, and the electron gains up to 0.11 eV by exchange with itself."], "on_the_method": {"known_error": "This sort of defect wasn't checked systematically, but donors' levels deeper than 0.1 eV were 0.3 eV from measured ones on average, and anion vacancies' 0.5 eV."}}, "run_times": {"this_property": ["Our DFT code, r²SCAN single point (18 atoms, 36 k-points): 22 s on 4 vCPUs (Intel Xeon).", "Our DFT code, HSE06 single point, 2 runs (18 atoms, 60 k-points): 3.1 to 3.4 min each on 32 vCPUs (Intel Xeon).", "Our DFT code, r²SCAN single point with band energies (18 atoms, 60 k-points, bands at 4 k-points): 51 s on 4 vCPUs (Intel Xeon).", "Our DFT code, r²SCAN DFPT permittivity and Born charges with their ground state (18 atoms, 25 k-points): 9.2 min on 16 vCPUs (Intel Xeon).", "Our DFT code, r²SCAN DFPT Γ-point phonons with their ground state (18 atoms, 25 k-points): 14 min on 16 vCPUs (AMD EPYC).", "pydefect, finite-size charge corrections, 12 runs: 2 to 4 s each on 4 vCPUs, summing to 28 s.", "Its runs, timed or not, include those on the perfect crystal, and the semilocal search for the defect's structures."]}}